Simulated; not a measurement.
{"formula": "SrGaAl3", "space_group": "I4mm", "property": "Bader charges", "method": {"name": "r²SCAN, with Bader's analysis of the density", "program": "our DFT code", "known_error": "In our tests on over 100 crystals, our DFT code's and VASP's mean charges of an element differed by 0.01 e in the median, and by about 0.3 e at most, in perchlorates, where our DFT code's match a calculation with all the electrons."}, "notes": ["Sites are numbered by element in the order of the structure's list, and are given only where an element's atoms differ by 0.05 e or more.", "A Bader charge is not an oxidation state: in a salt it's usually smaller, and in an alloy it also counts how the atoms share the space.", "Our own script averages the atoms' charges, and gives any maximum of the density on a bond between two like atoms of a non-metal or metalloid to those atoms.", "Electrons between the atoms, as in an electride, count as an atom's unless the density has a maximum there."], "values": {"mean_charges_e": {"Sr": 1.34, "Ga": -1.96, "Al": 0.21}, "charges_of_unlike_sites_e": {"Al1": -0.15, "Al2": 0.39}, "mean_basin_volumes_Å3": {"Sr": 19.4, "Ga": 31.2, "Al": 19.0}}, "structure": {"cell": {"a": 4.404, "c": 11.095}, "sites": [["Sr", "2a", 0, 0, 0], ["Ga", "2a", 0, 0, 0.3866], ["Al", "2a", 0, 0, 0.6179], ["Al", "4b", 0, 0.5, 0.254]], "relaxed_in": "r²SCAN", "starting_structure": "a calculated one from the Alexandria database"}, "ground_state": {"method": "r²SCAN", "program": "our DFT code", "energy_above_hull_meV_per_atom": 0, "magnetic_order": "none"}, "run_times": {"this_property": ["Our DFT code, r²SCAN single point with Bader charges (5 atoms, 864 k-points): 16 s on 4 vCPUs (AMD EPYC)."]}}